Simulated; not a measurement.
{"formula": "K2NiIO6", "space_group": "C2/m", "property": "effective masses", "method": {"name": "r²SCAN without spin–orbit coupling or phonons, as the bare bands' conductivity masses, averaged over each edge's carriers at 300 K", "program": "The DFT code and BoltzTraP2 26.3.1"}, "notes": ["A carrier's mass is the harmonic mean over directions.", "The distance to the next band is the least at one k-point, among the states within 0.1 eV of the edge.", "The moments are held in their order, which a real crystal may have lost at 300 K. Another order, even of nearly the same energy, can halve or double a heavy mass.", "Values are capped at 50 mₑ. A heavier mass is only rough, and the interpolation's noise can make it far too light.", "The remaining notes are on the crystal's structure and ground state.", "r²SCAN can choose the wrong magnetic order, or give one to a crystal that really has none."], "caution": "Some of these results are doubtful; see the notes after them.", "values": {"electron_mass_mₑ": 6.3, "electron_masses_by_direction_mₑ": {"along b": 2.8, "along c": 8.3, "normal to the bc plane": "over 50"}, "electron_density_of_states_mass_mₑ": 9.2, "effective_density_of_conduction_states_at_300_K_per_cm3": 7e+20, "distance_to_the_next_conduction_band_of_its_spin_eV": 0.81, "hole_mass_mₑ": "over 50", "hole_masses_by_direction_mₑ": {"along b": 29, "at 2° from a": "over 50", "at 2° from the normal to the ab plane": "over 50"}, "hole_density_of_states_mass_mₑ": 22, "effective_density_of_valence_states_at_300_K_per_cm3": 2.7e+21, "distance_to_the_next_valence_band_of_its_spin_eV": 0.42}, "structure": {"cell": {"a": 10.468, "b": 5.783, "c": 5.154, "beta": 98.43}, "sites": [["K", "4i", 0.3325, 0, 0.7928], ["Ni", "2a", 0, 0, 0], ["I", "2c", 0, 0, 0.5], ["O", "4i", 0.1493, 0, 0.3429], ["O", "8j", 0.0633, 0.215, 0.7709]], "relaxed_in": "r²SCAN", "starting_structure": "a calculated one from the Alexandria database"}, "ground_state": {"method": "r²SCAN", "program": "dft", "energy_above_hull_meV_per_atom": 76, "magnetic_order": "antiferromagnetic"}, "notes_on_the_results": {"notes": ["Electrons: 2.82 mₑ along b, 8.28 along c and 1900 normal to the bc plane, with a harmonic mean of 6.31. Their density-of-states mass, with all bands and valleys, is 9.22 mₑ. At the edge's own wavevector, the next band of its spin lies 0.92 eV higher. Among the states within 0.1 eV of the edge, that vertical distance falls to about 0.81 eV.", "Holes: 29.3 mₑ along b, 56 at 2° from a and 250 at 2° from the normal to the ab plane, with a harmonic mean of 54. Their density-of-states mass, with all bands and valleys, is 22.4 mₑ. At the edge's own wavevector, the next band of its spin lies 0.53 eV lower. Among the states within 0.1 eV of the edge, that vertical distance falls to about 0.42 eV.", "HSE06 puts a band edge in another valley, so the masses may differ from these.", "The gap of these bands, 1.20 eV, is well under HSE06's, 2.76, but HSE06 can overstate the gaps of such compounds, so either may be the nearer.", "The magnetic cell is twice as large as the crystal's primitive cell. That folds the bands, so the next band can be the same one, brought from another wavevector.", "The remaining notes are on the crystal's structure and ground state.", "The crystal's relaxation began in space group P-3m1 with 10 atoms in the primitive cell, and didn't keep that symmetry.", "Without a U, the gap in r²SCAN of a compound with moments on an open d shell can be several times too narrow."], "on_the_method": {"known_error": "We have no test on magnets or on bands as narrow as its electrons' and holes', whose masses depend strongly on the functional, and whose real carriers often hop as small polarons."}}, "run_times": {"this_property": ["r²SCAN single point with band energies, 5 runs (20 atoms, 147 k-points, spin-polarised): from 22 s (bands at 1 k-point) to 86 s (bands at 320 k-points) on 16 vCPUs (Intel Xeon), summing to 4.3 min.", "BoltzTraP2, band interpolation and Boltzmann transport (20 atoms, 6 bands, 224 irreducible k-points): 3 s on 4 vCPUs (AMD EPYC).", "Together these used 69 vCPU-minutes."]}}